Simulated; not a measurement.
{"film": "amorphous Ga–Zn oxide (Ga:Zn = 1:5)", "defect": "one added H", "method": "Plane-wave PAW DFT in VASP 6.6.1, with the potentials In_d, Ga_d_GW, Zn, O and H, at 450 eV, in a periodic amorphous cell of about 72 metal atoms, made self-consistent at the one k-point (¼, ¼, ¼). Each run begins with a rough one in PBEsol, which in a charged cell gives a BRMIX warning, as it starts from neutral atoms. Every run is a single point at a structure that r²SCAN relaxed in our DFT code, in a cell that a learned potential had quenched. A defect's structure is a minimum from a search about one site. It needn't be the lowest there, nor its charge the stable one. The cell has one defect for about 100 O, and a uniform background cancels any charge. Its O are matched to the perfect film's by the least movement, which also names any vacant site, and a distance from the defect is from the nearest of that site and its H. The O K edge is the absorption of X-rays by one O's 1s electron, in the dipole approximation, as the mean of three polarisations. The cell is made self-consistent, without spin, with a whole 1s electron or half of one taken from that O and from the cell, in the meta-GGA r²SCAN or LAK. With that density held, the empty levels are found at four special k-points. A line's energy is its level, plus the cost in total energy of the whole hole in the same functional, plus one constant for each method, which puts crystalline ZnO's highest peak at 537.6 eV, the median of seven published spectra, which span 1.1 eV. Lines are Gaussians, 1 eV wide at half height, and there are no vibrations or excitations of a second electron. Everything is for 528 to 548 eV. The edge is where the cross-section first reaches 0.25 Mb, the mean energy is weighted by it, and a peak is a maximum that stands out by 3% of the highest. An initial-state shift is the depth of r²SCAN's 1s level with no hole, less the mean in the perfect cell. For that, the levels of the half of the atoms that lie furthest from the defect are aligned with the perfect cell's. The O is the hydroxyl's, or at a vacancy the one within 4 Å whose level the vacancy changes most, up or down. It's compared with the O at the same site of the perfect film. A film's spectrum would be the mean over all its O. The initial-state shifts aren't corrected for the charged defect's periodic images or background. In, Ga and Zn count as bonded to O within 2.65, 2.35 and 2.5 Å, and to H within 2.45, 2.2 and 2.25, and H to O within 1.3.", "film's_making": "The film is modelled by 7 cubic, periodic and stoichiometric cells of 150 atoms, with no surface and no hydrogen of their own. A learned potential cooled each from a melt, at 30 K/ps from 1,900 to 700 K, at no pressure. Most compositions were cooled more slowly, but those like this one then tend to crystallise. 1 more of this film's cells was dropped for beginning to crystallise. r²SCAN relaxed the cells to zero pressure, though a cube keeps a shear stress of about 1 GPa, and aged them: it put a vacancy (neutral, and +2) or a proton at each O, or a hydride beside each metal atom, relaxed, undid that and relaxed again, and kept any form that was over 0.04 eV lower with no O–O or metal–metal bond. A wider search can still find lower ones. A sputtered or ALD film isn't made so, and its structure may differ.", "known_errors": "At three sites in r²SCAN with a whole hole, a 3×3×3 mesh in place of the four k-points changed the cross-section by 1% on average, and moved the edge and peaks by at most 0.1 eV, though a faint peak can come or go. No larger cell was tried, and no second code has repeated a spectrum.", "lab_check": "Six measured peaks of crystalline β-Ga₂O₃, In₂O₃ and Mg(OH)₂ were compared with our nearest ones. On the scale that we had fixed beforehand, from the highest peaks of ZnO and MgO, r²SCAN's with a whole hole were 1.0 eV off on average, or 30% of the peaks' spacing, which misses our bar of 15%. That matched different peaks of MgO, so after seeing the spectra we set the scale here on ZnO alone. On it the miss is 0.5 eV (15%) with a whole hole in either functional, which is no fresh test. Half a hole does as well on the oxides, but gives no separate first peak in the hydroxide. The heights weren't checked, and we found no measured spectrum of a film like these or of a defect.", "series": "O K edges: added H atoms in amorphous Ga–Zn oxide (Ga:Zn = 1:5)", "cell": {"name": "cell 6, site 113", "atoms_with_no_defect": "Ga12 Zn60 O78", "side_Å": 12.24, "film's_density_g/cm³": 5.27}, "charge": "+1", "hydrogen_is": "a hydroxyl", "atoms_within_4_Å_of_the_defect_or_described_below,_by_their_numbers_in_this_cell,_xyz_in_Å": "H 150: 0.00 0.00 0.00; O 116: -0.87 -0.22 -0.42; O 140: 1.48 0.83 0.45; Zn 32: -0.43 1.04 -2.15; Ga 0: -1.08 -1.89 -1.29; Zn 33: 2.16 -0.79 1.20; Zn 13: -1.98 0.40 1.63; Zn 63: 1.92 1.65 -1.29; O 129: 1.44 0.56 -2.80; Ga 3: 1.66 2.18 1.70; O 124: 1.16 -2.27 1.99; O 136: -1.79 2.25 1.52; O 138: -0.37 -1.57 -2.92; O 114: -1.23 -0.65 3.03; O 90: 0.32 2.90 -1.86; O 108: 3.12 -2.02 0.01; O 113: -0.50 -3.62 -0.85; O 149: 0.85 1.78 3.29; O 95: -2.04 1.03 -3.17; Zn 52: 0.31 -3.83 0.92; O 79: -2.87 -2.37 -1.35; Zn 50: -0.14 3.96 -0.32; Ga 1: -0.21 -2.16 3.33; O 147: -3.82 -0.31 1.14", "about_this_form": ["The film doesn't go back once this defect is undone, so its changes include a lasting rearrangement."], "O": "atom 116", "is": "a hydroxyl's O", "neighbours_(and_how_many_O_each_metal_has)": "Ga at 1.90 Å (4 O), Zn at 2.19 Å (4 O), Zn at 2.41 Å (4 O); H at 0.991 Å", "from_the_defect_Å": 0.99, "in_the_perfect_film": "Ga at 1.86 Å (4 O), Zn at 2.02 Å (4 O), Zn at 2.11 Å (4 O), Zn at 2.14 Å (4 O)", "moved_from_there_Å": 0.27, "initial-state_shift_in_r²SCAN_eV": 1.17, "of_which_the_change_from_the_perfect_film_eV": 0.57, "absorption_in_the_perfect_film": {"cross-section_in_Mb_at_every_0.5_eV_from_528_eV": {"r²SCAN, whole hole": "0.00 0.00 0.00 0.00 0.00 0.00 0.01 0.06 0.13 0.26 0.50 0.88 1.21 1.37 1.36 1.24 1.16 1.04 0.84 0.62 0.50 0.49 0.48 0.46 0.45 0.41 0.35 0.37 0.39 0.37 0.34 0.32 0.32 0.35 0.41 0.41 0.38 0.36 0.36 0.36 0.35", "r²SCAN, half a hole": "0.00 0.00 0.00 0.00 0.00 0.01 0.03 0.08 0.15 0.27 0.47 0.73 0.98 1.20 1.32 1.38 1.49 1.52 1.23 0.87 0.72 0.68 0.63 0.61 0.59 0.52 0.49 0.49 0.48 0.44 0.40 0.38 0.40 0.45 0.48 0.46 0.44 0.42 0.41 0.39 0.39", "LAK, whole hole": "0.00 0.00 0.00 0.00 0.00 0.00 0.02 0.06 0.14 0.28 0.56 0.94 1.22 1.35 1.34 1.20 1.10 0.97 0.77 0.58 0.47 0.46 0.45 0.42 0.43 0.40 0.35 0.36 0.37 0.36 0.33 0.31 0.32 0.35 0.40 0.40 0.37 0.35 0.35 0.36 0.35"}, "peaks_in_eV_(and_Mb)": {"r²SCAN, whole hole": "534.7 (1.38), 545.3 (0.41)", "r²SCAN, half a hole": "536.3 (1.54), 545.0 (0.48)", "LAK, whole hole": "534.7 (1.37), 545.2 (0.40)"}, "edge_eV": {"r²SCAN, whole hole": 532.47, "r²SCAN, half a hole": 532.42, "LAK, whole hole": 532.41}, "mean_energy_eV": {"r²SCAN, whole hole": 538.34, "r²SCAN, half a hole": 538.6, "LAK, whole hole": 538.27}}, "absorption_with_the_defect": {"cross-section_in_Mb_at_every_0.5_eV_from_528_eV": {"r²SCAN, whole hole": "0.00 0.00 0.00 0.00 0.00 0.00 0.00 0.00 0.01 0.05 0.13 0.26 0.46 0.75 0.97 1.02 0.99 1.03 1.14 1.12 1.01 0.95 0.93 0.94 0.94 0.83 0.67 0.55 0.45 0.41 0.40 0.38 0.38 0.36 0.34 0.37 0.40 0.40 0.36 0.32 0.31", "r²SCAN, half a hole": "0.00 0.00 0.00 0.00 0.00 0.00 0.00 0.00 0.02 0.05 0.12 0.22 0.39 0.62 0.83 0.92 0.91 0.93 1.04 1.16 1.12 0.87 0.72 0.80 0.93 1.07 1.13 1.03 0.84 0.71 0.62 0.59 0.55 0.49 0.49 0.52 0.52 0.47 0.41 0.37 0.35", "LAK, whole hole": "0.00 0.00 0.00 0.00 0.00 0.00 0.00 0.00 0.01 0.06 0.14 0.25 0.45 0.75 0.98 1.03 1.01 1.04 1.13 1.10 0.96 0.91 0.90 0.90 0.90 0.82 0.68 0.54 0.45 0.40 0.39 0.37 0.36 0.36 0.34 0.36 0.40 0.40 0.36 0.32 0.30"}, "peaks_in_eV_(and_Mb)": {"r²SCAN, whole hole": "535.4 (1.02), 537.2 (1.15), 546.2 (0.40)", "r²SCAN, half a hole": "537.6 (1.17), 540.9 (1.13), 545.7 (0.53)", "LAK, whole hole": "537.2 (1.14), 546.3 (0.40)"}, "edge_eV": {"r²SCAN, whole hole": 533.47, "r²SCAN, half a hole": 533.6, "LAK, whole hole": 533.5}, "mean_energy_eV": {"r²SCAN, whole hole": 539.32, "r²SCAN, half a hole": 539.96, "LAK, whole hole": 539.29}}, "change_from_the_perfect_film_eV": {"edge": {"r²SCAN, whole hole": 1.0, "r²SCAN, half a hole": 1.17, "LAK, whole hole": 1.09}, "mean energy": {"r²SCAN, whole hole": 0.98, "r²SCAN, half a hole": 1.37, "LAK, whole hole": 1.02}}, "run_times": ["r²SCAN ground state, with core levels and field gradients, in VASP, 2 runs (150 to 151 atoms): 390 to 452 s each on 16 vCPUs (AMD EPYC).", "r²SCAN single point with a core hole, and its absorption at that density, in VASP, 2 runs (150 to 151 atoms): 1,309 to 1,912 s each on 16 vCPUs (AMD EPYC, Intel Xeon).", "r²SCAN single point with half a core hole, and its absorption at that density, in VASP, 2 runs (150 to 151 atoms): 831 to 1,291 s each on 16 vCPUs (AMD EPYC, Intel Xeon).", "LAK single point with a core hole, and its absorption at that density, in VASP, 2 runs (150 to 151 atoms): 1,619 to 1,992 s each on 16 vCPUs (AMD EPYC).", "LAK ground state, with core levels and field gradients, in VASP, 2 runs (150 to 151 atoms): 452 to 550 s each on 16 vCPUs (AMD EPYC, Intel Xeon)."]}